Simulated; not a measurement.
{"formula": "Ni2CoAl", "space_group": "I4/mmm", "property": "magnetic moments under pressure", "method": {"name": "r²SCAN, from cells of slightly less and more volume with the shape and atoms relaxed, at 0 K", "program": "dft", "known_error": "In our tests of r²SCAN on three strongly magnetic metals, the net moment's fall with pressure was within 12% of the measured one in two of them, but three times too small in YFe₂, and in 29 crystals whose d ln m/d ln V was 1 or more, another meta-GGA found no magnetic order in half, and typically differed by a factor of two in the rest."}, "notes": ["The remaining notes are on the crystal's structure and ground state.", "r²SCAN puts the magnetic metals Cr, Fe and Co too low in energy beside many of their compounds, so one that has been made can seem unstable, most of all where that element is among its competing phases.", "r²SCAN can give a metal moments that are too large, or that the real one lacks, and can choose the wrong order."], "values": {"log_moment_slope_with_log_volume": 0.65, "hydrostatic_bulk_modulus_GPa": 191}, "structure": {"cell": {"a": 3.589, "c": 6.927}, "sites": [["Ni", "4d", 0, 0.5, 0.25], ["Co", "2a", 0, 0, 0], ["Al", "2b", 0, 0, 0.5]], "relaxed_in": "r²SCAN", "starting_structure": "a calculated one from the Alexandria database"}, "ground_state": {"method": "r²SCAN", "program": "dft", "energy_above_hull_meV_per_atom": 80, "magnetic_order": "ferromagnetic"}, "notes_on_the_results": {"notes": ["With 2% less and more volume (steps of 0.02 in ln V), and the shape and atoms relaxed, in the same magnetic order, the pressure changes by +3.99 and −3.64 GPa, which is a bulk modulus of 191 GPa. Each 1% of volume changes a by 0.35% and c by 0.29%.", "The integral of the spin density's size, which is 0.69 μB per atom, changes by −1.31% when squeezed and by +1.28% when stretched, so d ln m/d ln V is 0.65. The net moment changes by −0.020 and +0.020 μB per formula unit."]}, "run_times": {"this_property": ["r²SCAN relaxation in a fixed cell, 7 runs (4 atoms, 4,800 k-points, spin-polarised, 1 step): 11 to 19 s each on 16 vCPUs (Intel Xeon), summing to 1.7 min."]}}